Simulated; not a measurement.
{"formula": "CuZn5Ga", "space_group": "C2/c", "property": "Bader charges", "method": {"name": "r²SCAN, with Bader's analysis of the density", "program": "our DFT code", "known_error": "In our tests on over 100 crystals, our DFT code's and VASP's mean charges of an element differed by 0.01 e in the median, and by about 0.3 e at most, in perchlorates, where our DFT code's match a calculation with all the electrons."}, "notes": ["Sites are numbered by element in the order of the structure's list, and are given only where an element's atoms differ by 0.05 e or more.", "A Bader charge is not an oxidation state: in a salt it's usually smaller, and in an alloy it also counts how the atoms share the space.", "Our own script averages the atoms' charges, and gives any maximum of the density on a bond between two like atoms of a non-metal or metalloid to those atoms.", "Electrons between the atoms, as in an electride, count as an atom's unless the density has a maximum there."], "structure": {"cell": {"a": 8.93, "b": 9.905, "c": 5.275, "beta": 114.79}, "sites": [["Cu", "4e", 0, 0.4934, 0.25], ["Zn", "4e", 0, 0.2333, 0.25], ["Zn", "8f", 0.2168, 0.3748, 0.6494], ["Zn", "8f", 0.2239, 0.36, 0.134], ["Ga", "4a", 0, 0, 0]], "relaxed_in": "r²SCAN", "starting_structure": "a calculated one from the Alexandria database"}, "values": {"mean_charges_e": {"Cu": -0.19, "Zn": 0.06, "Ga": -0.11}, "charges_of_unlike_sites_e": {"Zn1": 0.02, "Zn2": 0.04, "Zn3": 0.1}, "mean_basin_volumes_Å3": {"Cu": 13.5, "Zn": 14.8, "Ga": 18.2}}, "ground_state": {"method": "r²SCAN", "program": "our DFT code", "energy_above_hull_meV_per_atom": 79, "magnetic_order": "none"}, "run_times": {"this_property": ["Our DFT code, r²SCAN single point with Bader charges (14 atoms, 441 k-points): 27 s on 16 vCPUs (Intel Xeon)."]}}